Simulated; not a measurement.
{"formula": "AlVTe2O8", "space_group": "P2_1/c", "property": "an insulator's gap by GW with its levels iterated, and r²SCAN's screening held", "method": {"name": "evGW₀, starting from the crystal as relaxed in r²SCAN+rVV10", "program": "VASP 6.6.1; our DFT code", "as_run": ["evGW₀, by VASP on top of our DFT code's G₀W₀, on the structure that r²SCAN+rVV10 relaxed in our DFT code, without spin–orbit coupling or phonons. The levels in G are iterated, while the orbitals and the screening stay r²SCAN's."], "by_quantity": ["band gap, least direct gap: evGW₀"], "in_general": "The quasiparticle levels are put back into the Green's function until they reproduce themselves, while the orbitals and the screening stay r²SCAN's. That suits s and p semiconductors, and fails where r²SCAN's bands are poor. Spin–orbit coupling and phonons are left out. On nine simple solids it missed measured gaps, with phonons' effect removed, by 0.1 eV on average and 0.4 at worst. Those tests extrapolated the basis, where this calculation takes our DFT code's correction for it, and their errors needn't hold where compact d or f levels form a band edge. Our DFT code calculates the first step and VASP the further cycles. Our own scripts extrapolate the first step in k-points, apply our DFT code's correction for the incomplete basis, add the cycles' change, and interpolate onto denser bands."}, "notes": ["evGW₀, by VASP on top of our DFT code's G₀W₀, on the structure that r²SCAN+rVV10 relaxed in our DFT code, without spin–orbit coupling or phonons. The levels in G are iterated, while the orbitals and the screening stay r²SCAN's."], "caution": "Some of these results are doubtful; see the notes after them.", "structure": {"cell": {"a": 7.846, "b": 4.8, "c": 17.574, "beta": 113.23}, "sites": [["Al", "4e", 0.011, 0.2498, 0.1758], ["V", "4e", 0.2766, 0.2272, 0.4288], ["Te", "4e", 0.205, 0.6723, 0.0675], ["Te", "4e", 0.3339, 0.7373, 0.7796], ["O", "4e", 0.0332, 0.0798, 0.5796], ["O", "4e", 0.0989, 0.0449, 0.9008], ["O", "4e", 0.0991, 0.5689, 0.2501], ["O", "4e", 0.2226, 0.5675, 0.8624], ["O", "4e", 0.2342, 0.0769, 0.2148], ["O", "4e", 0.3335, 0.1094, 0.5336], ["O", "4e", 0.3738, 0.6116, 0.1795], ["O", "4e", 0.4522, 0.1234, 0.9196]], "relaxed_in": "r²SCAN+rVV10", "starting_structure": "a measured one from the Crystallography Open Database"}, "values": {"band_gap_by_evGW₀_in_eV": 4.92, "least_direct_gap_by_evGW₀_in_eV": 4.94}, "notes_on_the_results": {"notes": ["Band gap by evGW₀: 4.92 eV, indirect, from a point near k = (0.41, 0, −0.51) to the zone-boundary point k = (0.5, 0, −0.5). At their nearest, the two edges' k-points lie 0.08 Å⁻¹ apart. The least direct gap is 4.94 eV, at the zone-boundary point k = (0.5, 0, −0.5). Other k-points, in another valley or along a flat band, lie so near an edge in energy that whether the gap is direct is too close to tell. Taken at face value, the valence band is 0.01 eV lower at a point near k = (0, 0.29, 0) than at a point near k = (0.41, 0, −0.51). Here k is in the reciprocal axes of the conventional cell.", "Between the two edge states r²SCAN gives a gap of 2.95 eV, one step of GW from it gives 4.47 and evGW₀ gives 4.92.", "One step keeps only the share Z of the correction, 0.77 at the top and 0.75 at the bottom.", "Convergence: the first step is our DFT code's, extrapolated in its k-mesh, and with that program's own correction for its incomplete basis, which VASP's cycles lack. What the cycles add to it is VASP's, on 2 k-points with the screening cut off at 100 eV. The numerical error is about ±0.30 eV, its largest part from the first step. That error's share from the basis isn't measured for this crystal, but is taken as 40% of G₀W₀'s correction for it, and at least 0.25 eV, with more for the cycles.", "The compact d levels of V converge very slowly with the basis in GW, so where they form a band edge, the gap rests on our DFT code's correction for that basis, and may be off by a few tenths of an eV. But its accuracy isn't established for V, where the error may be larger. Spin–orbit coupling changes r²SCAN's gap by under 0.02 eV, which isn't included."], "on_the_method": {"caveats": ["The compact d levels of V converge very slowly with the basis in GW, so where they form a band edge, the gap rests on our DFT code's correction for that basis, and may be off by a few tenths of an eV. But its accuracy isn't established for V, where the error may be larger.", "The numerical error is about ±0.30 eV, its largest part from the first step. That error's share from the basis isn't measured for this crystal, but is taken as 40% of G₀W₀'s correction for it, and at least 0.25 eV, with more for the cycles."], "uncertainty_of_the_calculation": {"band gap": "0.3 eV"}}}, "run_times": {"this_calculation": ["Our DFT code, G₀W₀@r²SCAN quasiparticle energies with their ground state (48 atoms, 6 k-points, 1,573 bands, 100 eV screening cutoff): 54 s on 16 vCPUs (AMD EPYC).", "Our DFT code, G₀W₀@r²SCAN quasiparticle energies with their ground state (48 atoms, 12 k-points, 1,573 bands, 100 eV screening cutoff): 2.1 min on 60 vCPUs (AMD EPYC).", "Our DFT code, G₀W₀@r²SCAN quasiparticle energies without the basis correction, with their ground state (48 atoms, 12 k-points, 1,573 bands, 100 eV screening cutoff): 83 s on 16 vCPUs (Intel Xeon).", "Our DFT code, G₀W₀@r²SCAN quasiparticle energies with the basis correction, with their ground state (48 atoms, 12 k-points, 1,010 bands, 101 eV screening cutoff): 77 s on 16 vCPUs (Intel Xeon).", "Our DFT code, r²SCAN+rVV10 single point with band energies (48 atoms, 18 k-points, bands at 6 k-points): 8 s on 16 vCPUs (AMD EPYC).", "Our DFT code, r²SCAN single point, 2 runs (48 atoms): 13 s (18 k-points) and 27 s (70 k-points) on 16 vCPUs (AMD EPYC).", "Our DFT code, r²SCAN single point with band energies, 4 runs (48 atoms, 18 k-points): from 24 s (bands at 33 k-points) to 38 s (bands at 53 k-points) on 16 vCPUs, summing to 1.9 min.", "Our DFT code, r²SCAN+SOC single point with band energies (48 atoms, 18 k-points, with a search for the band edges over many further k-points): 52 s on 16 vCPUs (AMD EPYC)."]}}